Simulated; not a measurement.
{"step": "CNH* → CN* + H*", "covered_by": "Si*, 24 in the cell, or 15.3 a nm²", "face": "IrSi(011)", "about": "Part of a network of reactions for the thermal atomic layer deposition of IrSi on itself. The slab was cut from the crystal at rev-vdW-DF2's lattice (a = 5.556, b = 3.295, c = 6.265 Å), and is 7.4 Å thick, with its lowest 50% of atoms held and Si outermost. In rev-vdW-DF2 it had the lowest surface energy, by only 1 to 3%, of 38 endings of 9 low-index faces that aren't polar, each in its smallest cell, at chemical potentials midway between those of the film's equilibria with its two neighbouring solids. In rev-vdW-DF2's tests of this slab with Cl, CO and an adatom, a finer k-mesh than the energies' moved an energy of adsorption by up to 0.03 eV (1.6%), and more held layers by 0.07 eV (4.1%), where the percentages are of those energies' mean size.", "method": "Plane-wave PAW DFT in our DFT code. rev-vdW-DF2 made the structures and vibrations, from starts that learned potentials proposed, and r²SCAN+rVV10, optB88-vdW and RPBE are single points on those structures. optB88-vdW is close kin to rev-vdW-DF2, so their agreement shows little. RPBE has no dispersion, so it binds large fragments too weakly, to the slab and to each other. A star marks what is adsorbed. Energies are electronic, with no zero-point energy unless they say so. PET-MAD ran with D3 dispersion. The slab is Ir48Si48, with its lowest 48 atoms held, in a cell of 1.57 nm² by 27.5 Å, with a dipole correction. Its k-mesh is 2×2 shifted for structures and 2×2 shifted for energies, which are extrapolated from a Gaussian smearing of 0.2 eV. Each energy had a search for lower electronic states. rev-vdW-DF2's also tested for a magnet, and the other methods have spin only where it found one. In a bond or a structure the slab's atoms are marked (s) and the layer's (l), and z is from the slab's highest atom under the layer alone. Atoms count as bonded within 1.22 times the sum of their covalent radii plus 0.1 Å, and hollows of different stacking aren't told apart. Wavenumbers are with the slab held still, so by the reduced mass the stretch of a bond to one of its atoms is too low, by up to about half where that atom is much the lighter. The layer is held still too, so the stretch of a heavy atom's bond to one of its light atoms can be several times too low. The layer serves as the surface. Its atoms stay near their places in the lowest arrangement found in which all touch the slab, and none of the slab's moves by over about 1.8 Å. Each energy is taken against that layer alone. Whatever the equation names is added to the whole layer. Whether such a layer would form, or last at a process's temperature, isn't tested here. Each reactant and product is at its lowest found, in a cell of its own with the whole layer.", "the_layer_alone_in_rev-vdW-DF2": {"copies_by_their_bonds": {"Si to 2 Ir and 1 Si": 7, "Si to 1 Si": 7, "Si to 1 Ir and 1 Si": 6, "Si to 1 Ir and 2 Si": 3, "Si to 2 Ir": 1}, "contacts_of_bonding_length_between_copies": {"Si–Si": 36}}, "search": "The learned potential PET-MAD began 18 scans and 40 guesses with the bonds half made, and refined the lowest. Another search began from a low pose of CNH* that DFT had relaxed, and DFT also tried pulling that apart. DFT tried only the lowest few paths, and a lower one may exist. Moves between sites are taken to be faster than the step.", "known_errors": ["Against 15 barriers of small molecules on Ru, Rh, Ir and NiAl, derived from measurements (three are those of functionals that match molecular beams, one of them RPBE), the mean absolute error was 0.41 eV (46% of the mean size) in rev-vdW-DF2, 0.50 (55%) in r²SCAN+rVV10, 0.35 (39%) in optB88-vdW and 0.16 (18%) in RPBE. On average rev-vdW-DF2 put the 7 from the gas 0.56 eV (77%) too low, the 5 splittings on the surface 0.29 eV (31%) too low and the 3 recombinations 0.28 eV (22%) too high. In rev-vdW-DF2, 29 differences between them of over 0.2 eV (0.87 on average) were 58% off, and 86% had the right sign. So rev-vdW-DF2 missed our pass mark (0.2 eV and 25%, with differences under 50% off and 85% right in sign). RPBE met it. Trends between faces are barely tested. No measured case had a halogen, a precursor or a large ligand, or was on Mo or a silicide.", "That check is of clean faces. Among spectators only two values were checked, water's binding among O on Ru and CO's barrier to burning among O on Rh (with 0.44 of a layer, against the measured 0.5), and the mean absolute error was 0.18 eV (20% of the mean size) in rev-vdW-DF2, 0.33 (37%) in r²SCAN+rVV10, 0.18 (21%) in optB88-vdW and 0.27 (30%) in RPBE. These are too few for a pass.", "A lower arrangement may exist. A fragment that is no step's reactant has seldom had such a start.", "Of 161 random states and tops on covered faces, a search twice as long from another seed found one lower by over 0.1 eV for 29 (18%), by 1.12 eV at most, and only a higher one for 25. It found one for 1 of the 2 that had none.", "In 14 random cases with no spin in the narrower cells, VASP's r²SCAN+rVV10 gave the saddles' heights over their two ends within 0.008 eV of this program's on average (1.0% of their mean size), and 0.04 eV at worst."], "outcome": "The top is a saddle that was converged on DFT's forces, with a negative curvature along its mode. DFT relaxations from its two sides gave the structures before and after it. Those could stop at 0.05 eV/Å, so either may be a shelf and no true minimum.", "top_above_the_reactants_eV": {"covered": {"rev-vdW-DF2": 1.09, "r²SCAN+rVV10": 1.25, "optB88-vdW": 1.12, "RPBE": 0.73, "range": "0.52 eV, 50% of their mean size (0.16 eV without RPBE)"}, "clean": {"rev-vdW-DF2": 1.25, "r²SCAN+rVV10": 1.31, "optB88-vdW": 1.33, "RPBE": 1.33}}, "top_above_the_products_eV": {"covered": {"rev-vdW-DF2": 1.47, "r²SCAN+rVV10": 1.64, "optB88-vdW": 1.64, "RPBE": 1.52, "range": "0.17 eV, 11% of their mean size (0.17 eV without RPBE)"}, "clean": {"rev-vdW-DF2": 0.9, "r²SCAN+rVV10": 1.05, "optB88-vdW": 0.99, "RPBE": 0.96}}, "reaction_energy_eV": {"covered": {"rev-vdW-DF2": -0.38, "r²SCAN+rVV10": -0.39, "optB88-vdW": -0.52, "RPBE": -0.79, "range": "0.41 eV, 79% of their mean size (0.14 eV without RPBE)", "signs": "agree"}, "clean": {"rev-vdW-DF2": 0.36, "r²SCAN+rVV10": 0.25, "optB88-vdW": 0.34, "RPBE": 0.36}}, "rise_of_the_top_from_the_clean_face_eV": {"rev-vdW-DF2": -0.04, "r²SCAN+rVV10": -0.06, "optB88-vdW": -0.23, "RPBE": -0.29, "range": "0.25 eV, 161% of their mean size (0.19 eV without RPBE)", "signs": "agree"}, "rates": {"about": "By transition-state theory, at kT/h over the highest in free energy of the top and the two sides, with no tunnelling, diffusion or count of equivalent paths. Where two fragments meet, a constant is per site, and is to be multiplied by both coverages. The adsorbate's atoms vibrate harmonically on a rigid slab, with imaginary modes and those under 50 cm⁻¹ raised to that, which understates the entropy of what is loosely bound. They leave out the layer's own vibrations and the entropy of its arrangements.", "°C": [200, 300, 400], "forward": {"rev-vdW-DF2_zero_point_change_to_the_top_eV": -0.22, "rev-vdW-DF2_prefactor_over_the_top_at_300_°C_per_s": "5.9e+13", "log10_rate_constant_per_s": {"rev-vdW-DF2": [4.4, 6.1, 7.4], "r²SCAN+rVV10": [2.7, 4.7, 6.2], "optB88-vdW": [4.0, 5.8, 7.1], "RPBE": [8.1, 9.2, 10.0], "range": [5.4, 4.5, 3.8], "range_without_RPBE": [1.7, 1.4, 1.2]}}, "backward": {"rev-vdW-DF2_zero_point_change_to_the_top_eV": -0.07, "rev-vdW-DF2_prefactor_over_the_top_at_300_°C_per_s": "1.1e+12", "log10_rate_constant_per_s": {"rev-vdW-DF2": [-2.8, -0.2, 1.6], "r²SCAN+rVV10": [-4.7, -1.8, 0.3], "optB88-vdW": [-4.7, -1.8, 0.3], "RPBE": [-3.4, -0.7, 1.2], "range": [1.9, 1.6, 1.3], "range_without_RPBE": [1.9, 1.6, 1.3]}}}, "in_rev-vdW-DF2": {"apart": {"CNH*": "C to 2 Si; N to 1 Si", "CN*": "C to 1 Si", "H*": "H to 1 Si"}, "along_the_path": {"before": {"eV_against_the_top_on_the_structures_mesh": -0.04, "parting_N2–H3_Å": 1.05, "bonded": "C to 1 Si"}, "top": {"eV_against_the_top_on_the_structures_mesh": 0.0, "parting_N2–H3_Å": 1.21, "bonded": "C to 1 Si"}, "after": {"eV_against_the_top_on_the_structures_mesh": -1.23, "parting_N2–H3_Å": 4.37, "bonded": "C to 1 Si; H to 1 Si"}}, "at_the_top": {"bonds_to_the_slab_Å": {"C1–Si(l)": [1.87]}, "own_bonds_Å": {"C1–N2": 1.19, "N2–H3": 1.21}, "bader_charge_e": -0.6, "bader_charges_e": {"C1": 0.31, "N2": -1.21, "H3": 0.3}, "work_function_eV": {"the_layer_alone": 4.74, "with_it": 4.77}, "wavenumbers_cm-1": "659i 95 233 310 361 459 838 1014 1965", "structure_Å": "C1 0.00 0.00 3.77; N2 1.01 -0.40 4.24; H3 2.06 -0.69 3.69; Si(l) -1.21 0.79 2.58"}}, "doubts": ["Some of these results are doubtful; see the notes after them."], "notes_on_the_results": {"doubts": ["CNH* moves distant atoms of the slab or the layer by up to 0.49 Å, so its energy may include a change of the face itself.", "In rev-vdW-DF2 1 of 3 starts of CNH* didn't stay as they were. The lowest of those moved an atom of the surface by 1.7 Å, 0.15 eV above the given state.", "H* moves an atom of the slab or the layer by 1.38 Å, so it doesn't simply lie on the face as that was cut.", "The layer itself may not last. In rev-vdW-DF2 a structure of it in which a copy rose out of contact with the slab lay 0.23 eV lower, and was set aside."]}, "run_times": ["a search for a fragment's layers with the learned potential PET-MAD (132 atoms): 5,184 s on 16 vCPUs (AMD EPYC).", "anneals by molecular dynamics, and relaxations with a learned potential, and not DFT (120 atoms): 86 s on one shared H100.", "relaxations with a learned potential, and not DFT (120 atoms): 2 s on one shared H100.", "rev-vdW-DF2 relaxation of a slab in our DFT code, 5 runs (120 atoms): 141 to 278 s each on 16 vCPUs (AMD EPYC).", "rev-vdW-DF2 single point on a slab in our DFT code, with a search for lower electronic states, 4 runs (120 to 123 atoms): 59 to 738 s each on 16 vCPUs (AMD EPYC, Intel Xeon).", "a search for a fragment's poses with the learned potential PET-MAD (123 atoms): 288 s on 16 vCPUs (AMD EPYC).", "a search for a step's saddles with the learned potential PET-MAD, 2 runs (123 atoms): 1,065 to 1,102 s each on 16 vCPUs (AMD EPYC).", "rev-vdW-DF2 search for a saddle and its ends in our DFT code, with the learned potential PET-MAD choosing the steps, 3 runs (123 atoms): 1,864 to 4,405 s each on 16 vCPUs (AMD EPYC, Intel Xeon).", "r²SCAN+rVV10 single point on a slab in our DFT code, with a search for lower electronic states, 2 runs (120 to 123 atoms): 184 to 219 s each on 16 vCPUs (AMD EPYC).", "optB88-vdW single point on a slab in our DFT code, with a search for lower electronic states, 2 runs (120 to 123 atoms): 53 to 71 s each on 16 vCPUs (AMD EPYC, Intel Xeon).", "RPBE single point on a slab in our DFT code, with a search for lower electronic states, 2 runs (120 to 123 atoms): 91 to 157 s each on 16 vCPUs (Intel Xeon).", "rev-vdW-DF2 force constants of an adsorbate by finite differences in our DFT code (123 atoms): 845 s on 16 vCPUs (Intel Xeon)."]}